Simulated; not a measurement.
{"formula": "GaBr2", "space_group": "Pnna", "property": "electric field gradients and quadrupole couplings", "method": {"name": "r²SCAN+rVV10", "program": "dft", "known_error": "In our tests on 74 crystals, 83 quadrupole couplings of various elements lay typically 10% from the measured ones, and within 25% four times in five, though small ones can be far off."}, "notes": ["The gradients are for atoms at rest. Vzz is the tensor's principal value of largest size. A coupling is the size of eQVzz/h, for the isotope's tabulated quadrupole moment Q (Stone, IAEA, INDC(NDS)-0833, 2021). A site's number counts its element's sites in the structure's order.", "The remaining notes are on the crystal's structure and ground state.", "The gap of a halide in r²SCAN+rVV10 is typically 25 to 35% too narrow, by our tests."], "caution": "The crystal's structure or ground state is in some doubt; see the notes after the results.", "values": {"sites": {"Ga1": {"Vzz_1e21_V_per_m2": -1.46, "asymmetry": 0.33, "isotope": "69Ga", "quadrupole_coupling_size_MHz": 6.02, "highest_NQR_line_MHz": 3.06}, "Ga2": {"Vzz_1e21_V_per_m2": 0.79, "asymmetry": 0.02, "isotope": "69Ga", "quadrupole_coupling_size_MHz": 3.25, "highest_NQR_line_MHz": 1.63}, "Br1": {"Vzz_1e21_V_per_m2": 36.7, "asymmetry": 0.22, "Vzz_axis": "towards a neighbouring Ga", "isotope": "79Br", "quadrupole_coupling_size_MHz": 274, "highest_NQR_line_MHz": 138}, "Br2": {"Vzz_1e21_V_per_m2": 34.9, "asymmetry": 0.43, "Vzz_axis": "towards a neighbouring Ga", "isotope": "79Br", "quadrupole_coupling_size_MHz": 260, "highest_NQR_line_MHz": 134}}}, "structure": {"cell": {"a": 7.51, "b": 9.819, "c": 9.962}, "sites": [["Ga", "4c", 0.25, 0, 0.1808], ["Ga", "4d", 0.6422, 0.25, 0.25], ["Br", "8e", 0.0013, 0.0458, 0.3153], ["Br", "8e", 0.1635, 0.6859, 0.4512]], "relaxed_in": "r²SCAN+rVV10", "starting_structure": "a calculated one from the Materials Project"}, "ground_state": {"method": "r²SCAN+rVV10", "program": "dft", "energy_above_hull_meV_per_atom": 21, "magnetic_order": "none"}, "notes_on_the_results": {"notes": ["By Löwdin's projections, Br1's p orbital along the axis of Vzz holds 1.55 electrons, and the two across it 1.87 each on average; Br2's p orbital along the axis of Vzz holds 1.55 electrons, and the two across it 1.86 each on average. These counts move charge from anions to cations, so they compare only between sites with like neighbours, and to about 0.03 electron. In our tests such counts followed large changes of a gradient, but not always those of about 10%.", "The remaining notes are on the crystal's structure and ground state.", "The crystal lies 21 meV per atom above another structure of this formula, one from Alexandria in space group C2/m."]}, "run_times": {"this_property": ["r²SCAN+rVV10 single point with electric field gradients (24 atoms, 54 k-points): 14 s on 16 vCPUs (AMD EPYC).", "r²SCAN+rVV10 single point (24 atoms, 54 k-points): 18 s on 16 vCPUs (AMD EPYC).", "Together these used 8.5 vCPU-minutes."]}}